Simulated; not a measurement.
{"formula": "ZrCr2", "space_group": "Cmcm", "property": "magnetocrystalline anisotropy and orbital moments", "method": {"name": "r²SCAN with spin–orbit coupling, in the projected form, by second variation, summed by tetrahedra, without the spins' canting", "program": "dft", "known_error": "On 20 ferromagnetic metals in our tests, given their measured structures and orders, it had the measured easy direction for 16 and the anisotropy constant within a factor of two for 10, but another order can reverse its sign. r²SCAN has no unique form for spins that can tilt. On 60 random magnets with small cells, in the DFT code but with smearing, older PAW data and coarser k-meshes, the spin–orbit part in its multicollinear form, which we trust less, differed from the projected form's by a median of 21%, and had the other sign for 6."}, "notes": ["The remaining notes are on the crystal's structure and ground state.", "A real form can lie above another if it is made at high pressure or temperature. DFT can also misrank two forms, as r²SCAN puts rutile above anatase, and hcp Co above bcc.", "r²SCAN puts the magnetic metals Cr, Fe and Co too low in energy beside many of their compounds, so one that has been made can seem unstable, most of all where that element is among its competing phases.", "r²SCAN can give a metal moments that are too large, or that the real one lacks, and can choose the wrong order.", "r²SCAN's large moments on Cr made several metals' volumes over 5% too large in our tests."], "caution": "The crystal's structure or ground state is in some doubt; see the notes after the results.", "values": {"anisotropy_constant_MJ_per_m3": 0.25, "anisotropy_energy_meV_per_magnetic_atom": 0.04, "easy_axis": "a", "hard_axis": "b", "direction_is_clear_of_the_k_point_error": true, "orbital_moments_μB": {"spins along a": {"Zr": -0.007, "Cr1": -0.021, "Cr2": -0.02, "Cr3": -0.026}, "spins along c": {"Zr": -0.001, "Cr1": -0.036, "Cr2": -0.018, "Cr3": -0.019}}}, "structure": {"cell": {"a": 5.4, "b": 8.618, "c": 8.578}, "sites": [["Zr", "8f", 0, 0.3322, 0.0627], ["Cr", "4a", 0, 0, 0], ["Cr", "4c", 0, 0.8193, 0.25], ["Cr", "8g", 0.2493, 0.077, 0.25]], "relaxed_in": "r²SCAN", "starting_structure": "a measured one from the Crystallography Open Database"}, "ground_state": {"method": "r²SCAN", "program": "dft", "energy_above_hull_meV_per_atom": 135, "magnetic_order": "ferrimagnetic"}, "notes_on_the_results": {"notes": ["In the calculated order, spins are opposed in all of the Cr2–Cr3 pairs at 2.49 Å and in all at 2.60 Å. An element's sites are numbered as they come in the structure. The real crystal's pattern can be another.", "Spin–orbit coupling is added to the collinear state by second variation. In r²SCAN the spin moments within atomic spheres are Zr −0.04, Cr1 −2.56, Cr2 −2.47, Cr3 2.65 μB.", "The easiest direction is a. Spins along c cost 0.0397 meV per magnetic atom more, and along b, the hardest, 0.0699. The barrier between the first two is K = 0.255 MJ/m³, to within about 0.009 from the k-points and how they are summed.", "In meV per magnetic atom, the energy along c less that along a is made of +0.0260 from spin–orbit coupling in second variation with smearing, −0.0026 from removing the smearing and +0.0163 from the dipolar fields between the atoms (without a sample's shape). Half the change in each element's spin–orbit energy is Zr +0.0171, Cr +0.0089. That splits what two elements cause together equally between them, and would add up to the first part if second order were exact.", "Orbital moments are means over a site's atoms, projected on orthogonalised (Löwdin) atomic orbitals, in second variation, and positive where parallel to the atom's spin.", "The dipolar part is summed over the spin density of the run without spin–orbit coupling. It leaves out each atom's field on itself, taking an atom to be all the points that lie nearest to it. With touching spheres as the atoms, it would be +0.0164 meV per magnetic atom, in place of +0.0163.", "In its projected form, r²SCAN sees the spin density only along the direction that is being tested, so a tilt of the spins away from that direction has no exchange field. Symmetry lets the spins cant when they lie along some of these directions. The projected form leaves out the energy of that canting, which can exceed the whole anisotropy, and reverse its sign.", "The finest k-mesh has 1,440 points. The directions' energies are summed on it by tetrahedra, which have no smearing but converge more slowly with the k-mesh. The density, the spin and orbital moments and the elements' shares have a Gaussian smearing of 0.1 eV. The PAW data and the cutoff, of 528 eV, are the defaults of the DFT code.", "The anisotropy is for 0 K, and includes the dipolar energy. We haven't tested the orbital moments against measurements. The anisotropy belongs to the distorted crystal, and can be quite different in space group P6_3/mmc, with which the relaxation began.", "The remaining notes are on the crystal's structure and ground state.", "Its volume ends 7% larger than in the measured structure from which it began, which is beyond the usual error.", "The crystal's relaxation began in space group P6_3/mmc with 12 atoms in the primitive cell, and didn't keep that symmetry.", "Another structure of this formula, one from the Materials Project in space group I4_1/amd, lies 16 meV per atom below the crystal.", "A non-collinear magnetic order, of which none was calculated, is likely to be lower."]}, "run_times": {"this_property": ["r²SCAN single point (12 atoms, 180 k-points, spin-polarised): 83 s on 4 vCPUs (Intel Xeon).", "NumPy and SciPy, dipolar sum over the spin density: 13 s on 4 vCPUs (Intel Xeon).", "r²SCAN single point with force-theorem magnetic anisotropy, continued from the converged state (12 atoms, 180 k-points, 1,440-point k-mesh for the non-self-consistent bands, spin-polarised): 12 min on 4 vCPUs (Intel Xeon).", "Together these used 56 vCPU-minutes."]}}